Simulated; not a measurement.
{"formula": "Sr2GeO4", "space_group": "P2_1/m", "property": "band gap under pressure", "method": {"name": "r²SCAN, from cells of slightly less and more volume with the shape and atoms relaxed, at 0 K", "program": "dft", "known_error": "In our tests of r²SCAN on nine mostly stiff crystals without moments, the gap's dE/d ln V was on average 1.0 eV from the measured one and its dE/dP 7 meV per GPa, though a soft crystal's error per GPa can be many times that."}, "notes": ["The remaining notes are on the crystal's structure and ground state.", "The gap in r²SCAN is typically 20 to 30% too narrow, by our tests."], "values": {"gap_slope_with_pressure_meV_per_GPa": 79.6, "gap_slope_with_log_volume_eV": -4.6, "least_direct_gap_slope_with_log_volume_eV": -4.6, "hydrostatic_bulk_modulus_GPa": 57.7}, "structure": {"cell": {"a": 5.731, "b": 5.858, "c": 6.951, "beta": 109.32}, "sites": [["Sr", "2e", 0.1838, 0.25, 0.0312], ["Sr", "2e", 0.2893, 0.25, 0.5703], ["Ge", "2e", 0.7483, 0.25, 0.2015], ["O", "2e", 0.5494, 0.25, 0.3467], ["O", "2e", 0.5825, 0.25, 0.938], ["O", "4f", 0.0442, 0.5176, 0.7417]], "relaxed_in": "r²SCAN", "starting_structure": "a calculated one from the Open Quantum Materials Database"}, "ground_state": {"method": "r²SCAN", "program": "dft", "energy_above_hull_meV_per_atom": 71, "band_gap_eV": 4.39, "magnetic_order": "none"}, "notes_on_the_results": {"notes": ["With 2% less and more volume (steps of 0.02 in ln V), and the shape and atoms relaxed, the pressure changes by +1.20 and −1.11 GPa, which is a bulk modulus of 57.7 GPa. Each 1% of volume changes a by 0.31%, b by 0.55% and c by 0.08%, and the angles too.", "The r²SCAN gap changes by +91 meV when squeezed and by −93 meV when stretched, so dE/d ln V is −4.60 eV and dE/dP is 79.6 meV per GPa.", "The gap stays direct, so the least direct gap has nearly the same slope.", "The remaining notes are on the crystal's structure and ground state.", "The crystal lies 71 meV per atom above another structure of this formula, one from the Materials Project in space group Pna2_1."]}, "run_times": {"this_property": ["r²SCAN relaxation in a fixed cell, 7 runs (14 atoms, 200 k-points): from 6 s (1 step) to 21 s (5 steps) on 16 vCPUs, summing to 90 s.", "r²SCAN single point with band energies, 3 runs (14 atoms, 48 k-points, bands at 68 k-points): 7 to 21 s each on 16 vCPUs (Intel Xeon), summing to 48 s.", "Together these used 37 vCPU-minutes."]}}